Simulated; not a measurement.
{"formula": "RbCuAlF6", "space_group": "Pnma", "property": "orbital make-up of the electronic states", "method": {"name": "r²SCAN+U (U = 3 eV on Cu), with Löwdin's projections of the states", "program": "our DFT code", "known_error": "In our tests on eleven compounds of Cr to Ni, VASP's U, which acts on other orbitals than our DFT code's, gave the d states 1 to 9 points more of the valence edge, in one made the lowest empty state another band's, and moved the d states' centre up by up to 0.4 eV and the anion's p down by up to 0.6 in the five where those were compared, while another choice of orbitals often changes a share by 10 to 60% of itself."}, "notes": ["Our DFT code projects the states on free atoms' orbitals, made orthogonal by Löwdin's method, and our own script averages over energy, so counts and shares are approximate.", "A shell's centre is the mean energy of the middle 80% of its filled states, over all its element's atoms, and its marks are the means around their 10% and 90% points. Its count includes its share of the bonds, so a formally empty shell has one too.", "What a shell has below the lowest energy that is counted, as in the 2s bands of N, O and F, is left out, so its count can be short.", "Energies are from the valence-band top, and states are counted down to −12 eV, or −17 for Rb 4p. A shell may have gaps between its marks, so its centre is a mean and needn't be a level. Weight in a distant band can pull a mark far out, and the centre too.", "The U lowers the filled states of the shell that it acts on and raises the empty ones, so these figures depend on its size.", "The shares of the highest filled and the lowest empty state are means over any states that are degenerate with them. Those within 0.3 eV can differ, since a flatter band nearby can outweigh that state.", "The rest of the states lies in shells that aren't named, such as most elements' outer s, or in no orbital, as between the atoms. Most metals' empty p shells aren't projected on, so their neighbours' counts and shares take in part of that weight.", "These states are calculated without spin–orbit coupling, which would split Rb 4p.", "The remaining notes are on the crystal's structure and ground state.", "In our tests on five chlorides and bromides, the gap in r²SCAN with a U was up to 1.5 eV too narrow. We have tested no fluoride, whose gap may be several eV too narrow.", "r²SCAN+U can choose the wrong magnetic order, or give one to a crystal that really has none."], "caution": "The crystal's structure or ground state is in some doubt; see the notes after the results.", "structure": {"cell": {"a": 6.788, "b": 7.08, "c": 9.916}, "sites": [["Rb", "4c", 0.017, 0.25, 0.3759], ["Cu", "4c", 0.1983, 0.25, 0.7398], ["Al", "4a", 0, 0, 0], ["F", "4c", 0.0587, 0.25, 0.0235], ["F", "4c", 0.4409, 0.25, 0.8323], ["F", "8d", 0.1282, 0.0013, 0.8413], ["F", "8d", 0.2259, 0.5568, 0.0839]], "relaxed_in": "r²SCAN+U (U = 3 eV on Cu)", "starting_structure": "a calculated one from the Materials Project"}, "values": {"filled_shells": {"Rb 4p": {"electrons_per_atom": 6.0, "centre_eV": -7.69, "lower_mark_eV": -7.8, "upper_mark_eV": -7.5}, "Cu 3d": {"electrons_per_atom": 9.1, "centre_eV": -2.71, "lower_mark_eV": -5.0, "upper_mark_eV": -0.7}, "Al 3p": {"electrons_per_atom": 0.5, "centre_eV": -4.42, "lower_mark_eV": -6.2, "upper_mark_eV": -2.4}, "F 2p": {"electrons_per_atom": 5.7, "centre_eV": -2.9, "lower_mark_eV": -5.1, "upper_mark_eV": -1.3}}, "shares_within_0.3_eV_of_the_valence_band_top_percent": {"Cu 3d": 57, "F 2p": 41, "the rest": 2}, "shares_within_0.3_eV_of_the_conduction_band_bottom_percent": {"Cu 3d": 81, "F 2p": 16, "the rest": 4}, "shares_of_the_highest_filled_state_percent": {"Cu 3d": 55, "F 2p": 44, "the rest": 1}, "shares_of_the_lowest_empty_state_percent": {"Cu 3d": 81, "F 2p": 14, "the rest": 4}}, "ground_state": {"method": "r²SCAN+U", "program": "our DFT code", "energy_above_hull_meV_per_atom": 0, "magnetic_order": "antiferromagnetic"}, "notes_on_the_results": {"notes": ["The highest energy at which Rb 4p holds most of the states is −7.59 eV, and the next band begins 1.00 eV above that.", "The remaining notes are on the crystal's structure and ground state.", "The electrons with a U may settle in several states, and this is the lowest that a search found in this cell."]}, "run_times": {"this_property": ["Our DFT code, r²SCAN+U single point with density of states (36 atoms, 48 k-points, 384-point k-mesh for the density of states, spin-polarised): 8.4 min on 16 vCPUs (Intel Xeon)."]}}